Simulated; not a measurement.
{"formula": "MgCd3O4", "space_group": "P-43m", "property": "point defect", "of": {"defect": "Li on Mg's site"}, "method": {"name": "HSE06 supercell at one k-point, with the atoms held where r²SCAN left them after a search in PBEsol, and corrected for its size", "program": "VASP 6.6.1, with our DFT code for the band gap and the permittivities, and pydefect 0.10.1 for the correction", "known_error": "Only two deep acceptors' levels were checked, which were 0.06 and 0.13 eV deeper than measured; it binds localised holes less deeply than our study in r²SCAN, by up to 2 eV in the widest gaps."}, "notes": ["This Li has no valence electron left to give once the defect's charge is −1, so at +1 the further holes are on the host's atoms. Only the nearest neighbours are listed, so longer bonds may be left out.", "The remaining notes are on the crystal's structure and ground state.", "The gap of an oxide of Zn, Cd, In or tetravalent Sn in r²SCAN is often half the real one."], "caution": "The crystal's structure or ground state is in some doubt; see the notes after the results.", "values": {"host_band_gap_eV": 1.83, "stable_charges": [1, -1], "transition_levels": [{"charges": "+1/-1", "above_valence_band_eV": 0.66, "below_conduction_band_eV": 1.16}]}, "structure": {"cell": {"a": 4.938}, "sites": [["Mg", "1a", 0, 0, 0], ["Cd", "3c", 0, 0.5, 0.5], ["O", "4e", 0.2315, 0.2315, 0.2315]], "relaxed_in": "r²SCAN", "starting_structure": "a calculated one from the Alexandria database"}, "ground_state": {"method": "r²SCAN", "program": "our DFT code", "energy_above_hull_meV_per_atom": 110, "magnetic_order": "none"}, "notes_on_the_results": {"notes": ["Charges from +3 to −1 were calculated, in a supercell of 64 atoms whose images lie 9.9 Å apart. There, at one mean-value k-point, away from Γ, VASP relaxed 16 defect structures with PBEsol, and then, with r²SCAN, the best at each charge that the defect held. A relaxation stops, often at its first step in the second functional, once it is predicted to gain under 4 meV more in the first or 8 meV in the second, and that gain is counted. One that runs out of steps may have up to 50 meV left. The size correction (after Kumagai and Oba) uses a static permittivity of 9.4.", "VASP then ran HSE06 on four of the defect's structures and on the perfect cell, with the atoms held. Those are the states that were stable in r²SCAN or might become so, and the hybrid hasn't tested any other charge. The valence-band top is the perfect cell's highest level, moved by r²SCAN's step from its k-point to the true top, and the gap of 1.8 eV is HSE06's by our DFT code.", "As the Fermi level rises through the gap, the defect's charge goes from +1 to −1. (+1/−1) lies 0.66 eV above the valence-band top and 1.16 eV below the conduction-band bottom. It takes more than one electron at once (negative U), and there the charge 0 lies 0.17 eV higher.", "Counting from the valence-band top, the study from r²SCAN's energies, in the same gap, has (+1/0) at 0.51 eV; (0/−1) at 0.59 eV. That study's energy at a charge of 0 isn't plain r²SCAN's, whose self-interaction tends to spread a carrier. The trapped hole's energy is taken from its orbital, as calculated in the same structure without that carrier.", "At a charge of −1, it has 4 O at 2.00 Å, where Mg had 4 O at 1.98 Å. At a charge of +1, it has 4 O at 1.89 to 1.95 Å, where Mg had 4 O at 1.98 Å, and lies 0.4 Å off the site, and 2 O atoms have moved 0.9 Å off their sites, and two O have formed a bond of 1.51 Å.", "With self-interaction taken out, the study in r²SCAN traps a hole 0.59 eV from the valence-band top, at a charge of 0. Methods can differ by half an eV or more on such a carrier, even on one structure.", "The remaining notes are on the crystal's structure and ground state.", "Another structure of this formula, one built by analogy with a form of CaCd₃O₄, in space group Cmmm, lies 49 meV per atom below the crystal."]}, "run_times": {"this_property": ["Our DFT code, r²SCAN single point (8 atoms, 5×5×5 k-mesh): 4 s on 4 vCPUs (AMD EPYC 9R45).", "Our DFT code, HSE06 single point (8 atoms, 128 k-points): 15 s on 16 vCPUs (AMD EPYC).", "Our DFT code, HSE06 single point with band energies (8 atoms, 128 k-points, bands at 1 k-point): 24 s on 16 vCPUs (AMD EPYC).", "Our DFT code, r²SCAN single point with band energies (8 atoms, 256 k-points, bands at 4 k-points): 8 s on 4 vCPUs (AMD EPYC).", "Our DFT code, r²SCAN DFPT Γ-point phonons, permittivity and Born charges with their ground state (8 atoms, 256 k-points, further k-points of its own for the field's response): 47 s on 16 vCPUs (AMD EPYC).", "pydefect, finite-size charge corrections, 22 runs: 2 to 3 s each on 4 vCPUs, summing to 48 s.", "Its runs, timed or not, include those on the perfect crystal, and the semilocal search for the defect's structures."]}}